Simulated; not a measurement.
{"formula": "NpPu2F8", "space_group": "C2/m", "property": "magnetic ground state among collinear orders", "method": {"name": "r²SCAN+U (U = 1 eV on Np and 1 eV on Pu)", "program": "dft", "known_error": "Our tests don't give its error for the magnetic order of a compound of Np or Pu, and it can choose the wrong order, or give one to a crystal that really has none."}, "notes": ["The moments are spins alone, and a site's is that within a sphere whose radius is about 0.4 of its atom's shortest bond.", "The values with spin–orbit coupling rest on a further run, with no atom moved and the spins started along c. All the others leave it out. A small change in an actinide's spin doesn't show that the coupling matters little.", "The polarisation is averaged over about 0.1 eV.", "The moments on neptunium and plutonium are the spins alone, without the orbital moment, which opposes the spin and is usually as large or larger. The real moments on neptunium and plutonium, and their order, may be quite different, and in many such metals they vanish. With five 5f electrons plutonium's real moment is about 1 μB at most, and with six it is zero, so a larger spin here doesn't mean a larger real moment."], "caution": "Some of these results are doubtful; see the notes after them.", "structure": {"cell": {"a": 13.992, "b": 4.05, "c": 5.868, "beta": 113.34}, "sites": [["Np", "2a", 0, 0, 0], ["Pu", "4i", 0.3255, 0, 0.3254], ["F", "4i", 0.0963, 0, 0.4355], ["F", "4i", 0.1644, 0, 0.941], ["F", "4i", 0.3, 0, 0.7085], ["F", "4i", 0.4782, 0, 0.2066]], "relaxed_in": "r²SCAN+U (U = 1 eV on Np and 1 eV on Pu)", "starting_structure": "a calculated one from the Alexandria database"}, "values": {"magnetic_order": "ferromagnetic", "kind_of_order_is_decided_in_this_method": false, "net_moment_μB_per_formula_unit": 15.0, "magnetisation_T": 1.14, "site_moments_μB": {"Np": 3.51, "Pu": 4.86}, "spin_polarisation_at_fermi_level_percent": 100, "whole_band_gap_of_the_insulating_spin_eV": 7.89, "with_spin_orbit": {"sizes_of_spin_moments_μB": {"Np": 3.39, "Pu": 4.71}, "net_spin_moment_μB_per_formula_unit": 14.62}, "without_it_on_the_same_k_points": {"sizes_of_spin_moments_μB": {"Np": 3.51, "Pu": 4.86}, "net_spin_moment_μB_per_formula_unit": 15.0}, "list_of_orders": [{"order": "parallel spins", "energy_meV_per_magnetic_atom": 0}, {"order": "Np opposed to Pu (spins opposed in none of the Pu–Pu pairs at 4.02 Å and all of the Np–Pu pairs at 4.18 Å)", "energy_meV_per_magnetic_atom": 1.4}, {"order": "spins opposed in all of the Pu–Pu pairs at 4.02 Å and all of the Np–Pu pairs at 4.18 Å", "energy_meV_per_magnetic_atom": 2.0}]}, "ground_state": {"method": "r²SCAN+U", "program": "dft", "energy_above_hull_meV_per_atom": 45}, "notes_on_the_results": {"notes": ["By their coarse meshes of k-points, the list's energies can be several meV off.", "The lowest calculated mixture of competing phases rests on the fitted energy of Np, with which that metal's compounds can be off by 1 eV for each of its atoms. Alloys and other metal-rich compounds of Np are left out in r²SCAN+U, and one of them might lower the mixture.", "The magnetic order is undecided, since the lowest states are too close to rank with confidence. One of them has a net moment of 7.0 μB per formula unit, and the values are for another.", "This is the lowest state found from 13 collinear starts. The list's distances and energies, per Np or Pu atom, are from rougher runs with fewer k-points, on the structure relaxed from parallel spins. With the full k-points, and relaxed only where that promised a gain, the best other state lies 1.3 meV per Np or Pu atom higher. The list leaves out further states, from +2.5 up.", "The electrons with a U may settle in several states, and this is the lowest that a search found in this cell.", "The ground state's Fermi level lies less than 0.1 eV above a gap of about 0.9 eV, with 1 electron between them for every 11 atoms, and less than 0.1 eV below a gap of about 0.5 eV, with 1 hole between them for every 11 atoms. It is a half-metal, with its gap in the minority spin.", "The crystal comes out as a metal with its U, which suits insulators: a U favours moments, and an order of charges or orbitals that would open a gap can be missed."]}}